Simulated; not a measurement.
{"title": "H* + H* → H₂(g), at two bonded surface atoms (Ga–H and As–H) on GaAs(110), strained by −3.0% in its plane", "sort": "recombinative desorption", "process": "epitaxy on GaAs from the vapour, or its doping, pretreatment or contamination", "equation": "H* + H* → H₂(g)", "surface": "GaAs(110), strained by −3.0% in its plane: unreconstructed, and the face of cleavage rather than the usual one of growth. It is clean but for the reacting site. The site is two bonded surface atoms (Ga and As), which each bear H. In the equation, * marks a group on the surface.", "series": [{"series": "recombinative desorption, as the strain changes (reaction: H* + H* → H₂(g); crystal: GaAs; face: (110); cover of the other sites: none; at two bonded surface atoms (Ga–H and As–H))", "what_changes": "the strain", "here": "strained by −3.0% in its plane"}, {"series": "recombinative desorption, as the reaction changes (crystal: GaAs; face: (110); cover of the other sites: none; site: two bonded surface atoms; strain: strained by −3.0% in its plane)", "what_changes": "the reaction", "here": "H* + H* → H₂(g), at two bonded surface atoms (Ga–H and As–H)"}], "method": {"slab": "The slab has 5 atomic layers, and was built, before its strain, at the bulk's r²SCAN+rVV10 lattice constants. Its lowest layer is held, as is the underside's ending of H. The top's reconstruction and cover were chosen, and weren't tested against others. For this record DFT relaxed all but the 24 held atoms of the slab's 74 (Ga₃₀As₃₀H₁₄), in a periodic cell of 11.62 by 10.96 Å at 90° (1.27 nm²) that is 25 Å high.", "dft": "Plane-wave PAW DFT in our DFT code, with a cutoff of 510 eV (around which the plane waves fade out), a 2×2 mesh of k-points shifted from Γ by 0.5 and 0.5 of a step, Gaussian smearing of 0.02 eV and a dipole correction. Each gas is one molecule in a box, at the same cutoff. Structures were converged on r²SCAN+rVV10's own forces, to 0.03 eV/Å unless a doubt says otherwise, by our optimiser, in which a learned potential only chooses the next point. Each energy is then a single point with a search for lower electronic states, magnetic ones included. The values in HSE06-D3(BJ), rev-vdW-DF2, RPBE and ωB97M-V are such single points on r²SCAN+rVV10's structures, and not those methods' own minima or saddles. RPBE has no dispersion term, so can put a state that dispersion binds, as it does a large adsorbed molecule, far too high.", "search": "Paths were searched with the potential PET-MAD (PET-MAD-S 1.6, learned from r²SCAN without spin), with D3(BJ) added. From 1 choice of reacting atoms it relaxed 95 poses with the bonds half made, tried to climb from 1 of them to saddles, and drove the bonds from 10 other starts, and found 11 paths, repeats included. One of the lowest paths was then tried in DFT. Each saddle has a negative curvature in DFT, and was followed down on both sides. A lower path, or another reaction altogether, may exist.", "zero_point_terms": "They are harmonic, from the vibrations of 8 atoms at and around the reacting bonds, with all the others held. Each is for r²SCAN+rVV10's own states, and needn't suit a method whose value is between others.", "warnings": "The optimiser's points go through the program's interface for dynamics, which can warn of a trajectory's energy whenever the search jumps to an unrelated structure. A real change of electronic state at a given structure shows against its single point, and is then listed as a doubt."}, "known_errors": ["This sort of step missed our check against measurements. Against 6 measured barriers to the desorption of H₂ from Si, Ge and diamond, and of HCl and HBr from Ge, with zero-point terms added and the lowest of our mechanisms for each, r²SCAN+rVV10 was off by 0.33 eV on average (15% of their mean size), and too high in 4. On the same structures the error was 0.34 eV (15%) in HSE06-D3(BJ), 0.43 eV (19%) in rev-vdW-DF2, 0.49 eV (21%) in RPBE. Of 8 differences over 0.3 eV between those cases, r²SCAN+rVV10 had the right sign in 8, and was off by 0.63 eV (39%) on average. Most of the references rest on desorption peaks with an assumed prefactor, and are uncertain by about 15%. The largest misses, on diamond, are each for one mechanism. ", "In 94 random steps of this kind, a second search with two to four times the tries found a path more than 0.1 eV lower, or one with no barrier, in 6, where barriers averaged 1.0 eV. Six slower ones hadn't ended, and neither search can find a mechanism that wasn't among its routes.", "On our structures, mostly of non-metals, VASP's single points repeated 133 of r²SCAN+rVV10's barriers to 0.008 eV on average (1% of their mean size), and 159 reaction energies to 0.012 eV (1%). A finer k-mesh moved such values by under 0.01 eV on average (under 1%), and by 0.17 eV at most.", "Energies are electronic ones, extrapolated to no smearing, with no zero-point, thermal or entropy terms and no spin–orbit coupling. They hold for this slab and coverage, and the slab's size wasn't varied for this case."], "doubts": ["Some of these results are doubtful; see the notes after them."], "reacting_bonds": {"site_and_mechanism": "the two groups join and leave", "bonds_to_form": ["H73–H74"], "bonds_to_break": ["Ga8–H73", "As4–H74"]}, "outcome": "One saddle was found on the path.", "values": [{"quantity": "barrier", "definition": "The energy of the saddle less that of the surface before the step. The path itself starts 0.61 eV above the latter, and no barrier between those two was calculated.", "eV": {"r²SCAN+rVV10": 1.33, "HSE06-D3(BJ)": 1.4, "rev-vdW-DF2": 1.23, "RPBE": 1.22, "ωB97M-V": 1.6}, "agreement": "The slab's 4 methods with dispersion span 0.37 eV, or 28% of r²SCAN+rVV10's value.", "zero_point_term_to_add_eV": {"r²SCAN+rVV10": -0.08}}, {"quantity": "reverse barrier", "definition": "The energy of the saddle less that of the path's end.", "eV": {"r²SCAN+rVV10": 1.28, "HSE06-D3(BJ)": 1.34, "rev-vdW-DF2": 1.32, "RPBE": 1.38, "ωB97M-V": 1.52}, "agreement": "The slab's 4 methods with dispersion span 0.24 eV, or 19% of r²SCAN+rVV10's value.", "zero_point_term_to_add_eV": {"r²SCAN+rVV10": -0.02}}, {"quantity": "reaction energy", "definition": "The energy of the products apart less that of the surface before the step. It's negative where the step releases energy. The surface after is the lowest of 2 relaxed forms.", "eV": {"r²SCAN+rVV10": 0.12, "HSE06-D3(BJ)": 0.17, "rev-vdW-DF2": -0.05, "RPBE": -0.25, "ωB97M-V": 0.19}, "agreement": "The slab's 4 methods with dispersion disagree on the sign, and span 0.24 eV, or 200% of r²SCAN+rVV10's value. RPBE, without dispersion, has the opposite sign to r²SCAN+rVV10.", "zero_point_term_to_add_eV": {"r²SCAN+rVV10": -0.12}}, {"quantity": "reaction energy before anything leaves", "definition": "The energy of the path's end less that of the surface before the step.", "eV": {"r²SCAN+rVV10": 0.05, "HSE06-D3(BJ)": 0.07, "rev-vdW-DF2": -0.1, "RPBE": -0.17, "ωB97M-V": 0.08}, "agreement": "The slab's 4 methods with dispersion disagree on the sign, and span 0.18 eV. RPBE, without dispersion, has the opposite sign to r²SCAN+rVV10.", "zero_point_term_to_add_eV": {"r²SCAN+rVV10": -0.07}}, {"quantity": "desorption energy of what leaves", "definition": "The energy of the products apart less that of the path's end. It includes the surface's relaxation afterwards, and no barrier to it was searched for.", "eV": {"r²SCAN+rVV10": 0.07, "HSE06-D3(BJ)": 0.11, "rev-vdW-DF2": 0.04, "RPBE": -0.08, "ωB97M-V": 0.11}, "agreement": "The slab's 4 methods with dispersion agree on the sign, and span 0.07 eV. RPBE, without dispersion, has the opposite sign to r²SCAN+rVV10.", "zero_point_term_to_add_eV": {"r²SCAN+rVV10": -0.05}}], "rate_constants": {"about": "log₁₀ of rates in s⁻¹ over one saddle at one site, by harmonic transition-state theory. Each takes its method's energies, and r²SCAN+rVV10's quantum vibrations of the atoms that the zero-point terms cover, with those under 50 cm⁻¹ raised to that. The spread is that of the methods with dispersion. It isn't the whole error, since tunnelling, other paths, anharmonic motion and the other atoms' entropy are left out. None is given where a barrier is too low for the theory, or from a molecule that the method binds by under 3kT. They haven't been checked against measurements, and aren't rates of growth or etching.", "tables": [{"of": "From the surface before the step over the saddle.", "rates": [{"celsius": 400, "log10_per_second": {"r²SCAN+rVV10": 3.6, "HSE06-D3(BJ)": 3.1, "rev-vdW-DF2": 4.4, "RPBE": 4.5, "ωB97M-V": 1.7}, "spread_in_decades": 2.7}, {"celsius": 550, "log10_per_second": {"r²SCAN+rVV10": 5.4, "HSE06-D3(BJ)": 5.0, "rev-vdW-DF2": 6.0, "RPBE": 6.1, "ωB97M-V": 3.8}, "spread_in_decades": 2.2}, {"celsius": 700, "log10_per_second": {"r²SCAN+rVV10": 6.6, "HSE06-D3(BJ)": 6.3, "rev-vdW-DF2": 7.1, "RPBE": 7.2, "ωB97M-V": 5.2}, "spread_in_decades": 1.9}]}]}, "states": {"about": "All of these are r²SCAN+rVV10's, unless a key names another method. An atom's number is its place in the cell, and a bonded neighbour is any atom within about 1.3 times the sum of the covalent radii, which at a saddle can be a mere contact. Energies count from the surface before the step, with any arriving gas far away. An imaginary wavenumber is from DFT's curvature along a direction that the optimiser's model gave, so its size is a lower limit. Stiff vibrations are the harmonic ones above 1300 cm⁻¹, of the atoms around the reacting bonds alone. A slab's gap and edges are those of the whole thin slab at its k-points, surface states and underside included, so they aren't the material's own. Those points omit Γ, so they can overstate even the slab's gap, and serve only to compare states. Where a molecule has no bound empty level, its LUMO is a state of its box. The dipole is the whole cell's, and is positive where its positive end is on top.", "in_order": [{"state": "the surface before the step", "is": "a minimum", "energy_eV": 0.0, "lengths_Å": {"H73–H74": 3.97, "Ga8–H73": 1.55, "As4–H74": 1.51}, "stiff_vibrations_per_cm": [1959, 2185], "bonded_neighbours_Å": {"As4": "H74 1.51, Ga7 2.39, Ga16 2.45, Ga8 2.50", "Ga8": "H73 1.55, As5 2.41, As20 2.45, As4 2.50", "H73": "Ga8 1.55", "H74": "As4 1.51"}, "bader_charges_e": {"As4": -0.3, "Ga8": 0.87, "H73": -0.35, "H74": -0.21}, "gap_eV": {"r²SCAN+rVV10": 1.74, "HSE06-D3(BJ)": 2.13}, "band_edges_from_the_vacuum_eV": {"r²SCAN+rVV10": {"highest_filled": -5.33, "lowest_empty": -3.59}, "HSE06-D3(BJ)": {"highest_filled": -5.51, "lowest_empty": -3.38}}, "dipole_e_Å": -0.06}, {"state": "the path's start", "is": "a minimum", "energy_eV": 0.61, "lengths_Å": {"H73–H74": 2.75, "Ga8–H73": 1.54, "As4–H74": 1.56}, "other_bonds_since_the_reactants": "Ga8–H74 formed"}, {"state": "the saddle", "is": "a saddle", "energy_eV": 1.33, "lengths_Å": {"H73–H74": 1.19, "Ga8–H73": 1.67, "As4–H74": 1.81}, "angles_deg": {"Ga8–H73–H74": 73, "As4–H74–H73": 163}, "imaginary_wavenumber_per_cm": 1099, "stiff_vibrations_per_cm": [1377, 1629], "bonded_neighbours_Å": {"As4": "H74 1.81, Ga7 2.39, Ga16 2.47, Ga8 2.72", "Ga8": "H73 1.67, H74 1.75, As5 2.37, As20 2.38, As4 2.72", "H73": "Ga8 1.67", "H74": "Ga8 1.75, As4 1.81"}, "bader_charges_e": {"As4": -0.54, "Ga8": 0.81, "H73": -0.3, "H74": -0.01}, "gap_eV": {"r²SCAN+rVV10": 1.75, "HSE06-D3(BJ)": 2.13}, "dipole_e_Å": -0.09}, {"state": "the path's end", "is": "a minimum", "energy_eV": 0.05, "lengths_Å": {"H73–H74": 0.75, "Ga8–H73": 2.81, "As4–H74": 3.54}, "stiff_vibrations_per_cm": [4325], "bonded_neighbours_Å": {"As4": "Ga7 2.39, Ga8 2.39, Ga16 2.47", "Ga8": "As5 2.39, As4 2.39, As20 2.40", "H73": "H74 0.75", "H74": "H73 0.75"}, "bader_charges_e": {"As4": -0.63, "Ga8": 0.7, "H73": 0.0, "H74": -0.01}, "gap_eV": {"r²SCAN+rVV10": 1.68, "HSE06-D3(BJ)": 2.06}, "dipole_e_Å": -0.05}, {"state": "the surface after the step", "is": "a minimum", "bonded_neighbours_Å": {"As4": "Ga7 2.39, Ga8 2.39, Ga16 2.47", "Ga8": "As5 2.39, As4 2.39, As20 2.40"}, "bader_charges_e": {"As4": -0.63, "Ga8": 0.68}, "gap_eV": {"r²SCAN+rVV10": 1.67, "HSE06-D3(BJ)": 2.05}, "band_edges_from_the_vacuum_eV": {"r²SCAN+rVV10": {"highest_filled": -5.37, "lowest_empty": -3.71}, "HSE06-D3(BJ)": {"highest_filled": -5.54, "lowest_empty": -3.5}}, "dipole_e_Å": -0.09}, {"state": "the leaving gas", "is": "a molecule of H₂", "lengths_Å": {"H73–H74": 0.74}, "stiff_vibrations_per_cm": [4430], "bonded_neighbours_Å": {"H73": "H74 0.74", "H74": "H73 0.74"}, "bader_charges_e": {"H73": 0.0, "H74": 0.0}, "homo_lumo_gap_eV": {"r²SCAN+rVV10": 10.91, "HSE06-D3(BJ)": 11.49}}]}, "structures": {"about": "Positions in Å of the reacting groups and the atoms that hold them, with the vacuum along +z. The slab is periodic in its plane, so two bonded atoms may be printed a cell apart. The minima and saddles are r²SCAN+rVV10's.", "the path's start": "As4 1.92 3.86 15.58; As5 5.77 3.79 15.71; Ga7 -0.11 4.98 14.99; Ga8 4.25 5.62 15.50; Ga16 1.90 2.65 13.43; As20 3.92 6.76 13.37; H73 3.79 6.46 16.71; H74 2.61 4.97 14.73", "the saddle": "As4 1.91 3.77 15.71; As5 5.81 3.75 15.71; Ga7 -0.04 4.96 15.02; Ga8 4.10 5.29 15.18; Ga16 1.97 2.75 13.46; As20 3.86 6.75 13.31; H73 3.52 6.14 16.49; H74 2.70 5.31 16.23", "the path's end": "As4 1.93 3.79 15.70; As5 5.82 3.79 15.69; Ga7 0.00 5.00 15.01; Ga8 3.88 5.01 15.02; Ga16 1.94 2.70 13.48; As20 3.87 6.75 13.37; H73 4.22 6.81 17.15; H74 3.62 6.42 17.36"}, "notes_on_the_results": {"doubts": ["The path's start lies 0.61 eV above the surface before the step. No path up to it was converged, so a higher saddle may lie there."]}, "run_times": ["relaxations with the learned potential PET-MAD and D3(BJ) (74 atoms): 33 s on 8 vCPUs (AMD EPYC).", "search for the step's paths with the learned potential PET-MAD and D3(BJ) (74 atoms): 886 s on 16 vCPUs (AMD EPYC).", "r²SCAN+rVV10 relaxation in our DFT code, with the learned potential PET-MAD choosing the steps, 3 runs (72 to 74 atoms): 95 to 117 s each on 16 vCPUs (AMD EPYC, Intel Xeon).", "r²SCAN+rVV10 single point in our DFT code, with a search for lower electronic states, 7 runs (72 to 74 atoms): 97 to 504 s each on 16 vCPUs (AMD EPYC, AMD EPYC 9755, Intel Xeon, Intel Xeon 6975P-C).", "r²SCAN+rVV10 search for saddles and their ends in our DFT code, with the learned potential PET-MAD choosing the steps (74 atoms): 910 s on 16 vCPUs (Intel Xeon).", "r²SCAN+rVV10 relaxation of a molecule in our DFT code, with the learned potential PET-MAD choosing the steps (2 atoms): 20 s on 8 vCPUs (AMD EPYC).", "r²SCAN+rVV10 single point of a molecule in our DFT code, with a search for lower electronic states (2 atoms): 16 s on 8 vCPUs (AMD EPYC).", "rev-vdW-DF2 single point of a molecule in our DFT code, with a search for lower electronic states (2 atoms): 11 s on 8 vCPUs (AMD EPYC).", "RPBE single point of a molecule in our DFT code, with a search for lower electronic states (2 atoms): 6 s on 8 vCPUs (AMD EPYC).", "HSE06-D3(BJ) single point of a molecule in our DFT code, with a search for lower electronic states (2 atoms): 11 s on 8 vCPUs (AMD EPYC).", "ωB97M-V single point of a molecule in our DFT code, with a search for lower electronic states (2 atoms): 35 s on 8 vCPUs (AMD EPYC).", "rev-vdW-DF2 single point in our DFT code, with a search for lower electronic states (74 atoms): 97 s on 16 vCPUs (AMD EPYC).", "RPBE single point in our DFT code, with a search for lower electronic states (74 atoms): 133 s on 16 vCPUs (Intel Xeon).", "HSE06-D3(BJ) single point in our DFT code, with a search for lower electronic states (74 atoms): 21 s on one H100.", "ωB97M-V single point in our DFT code, with a search for lower electronic states (74 atoms): 55 s on one H100.", "rev-vdW-DF2 single points on 3 structures in our DFT code, with a search for lower electronic states (74 atoms): 431 s on 16 vCPUs (Intel Xeon).", "RPBE single points on 3 structures in our DFT code, with a search for lower electronic states (74 atoms): 656 s on 16 vCPUs (AMD EPYC).", "HSE06-D3(BJ) single points on 3 structures in our DFT code, with a search for lower electronic states (74 atoms): 83 s on one H100.", "ωB97M-V single points on 3 structures in our DFT code, with a search for lower electronic states (74 atoms): 146 s on one H100.", "r²SCAN+rVV10 force constants by finite differences in our DFT code, 4 runs (72 to 74 atoms): 711 to 1,902 s each on 16 vCPUs (Intel Xeon).", "r²SCAN+rVV10 force constants by finite differences in our DFT code (2 atoms): 26 s on 8 vCPUs (AMD EPYC)."]}